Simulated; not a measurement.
{"formula": "Y3Ga", "space_group": "I-4", "property": "relaxed structure and formation energy", "method": {"name": "r²SCAN", "program": "dft", "known_error": "On alloys and other crystals with few anions or none in our tests, it missed measured formation enthalpies by 0.05 eV per atom and volumes by 1.5% on average. Its competing phases and elements may have used any of our builds. Put on one zero, their energies agreed within 0.13 meV per atom in nine of ten, but about one magnetic run in fifty ended in another state."}, "notes": ["A learned potential took the relaxation's first steps, and DFT finished it. No distortion of lower symmetry was looked for, except any that an order of spins or orbitals brings, so the crystal may be unstable against one.", "The hull is built from a list of measured and predicted phases of these elements, in the same method. Most of those were relaxed by a learned potential and then loosely by DFT, which in a few left the potential's cell as it was.", "In our tests the cohesive energies of 22 transition metals missed by 0.4 eV per atom on average, and a compound carries its elements' errors in proportion.", "The states at the Fermi level are averaged over about 0.1 eV.", "A label such as Y1 counts that element's sites, in the structure's order.", "The formation energy is relative to hcp Y (ferromagnetic in r²SCAN, unlike the real metal; the moments lower that metal by about 40 meV per Y atom) and α-Ga.", "r²SCAN can give a metal moments that are too large, or that the real one lacks, and can choose the wrong order."], "caution": "Some of these results are doubtful; see the notes after them.", "structure": {"cell": {"a": 12.222, "c": 6.161}, "sites": [["Y", "8g", 0.0351, 0.1345, 0.2315], ["Y", "8g", 0.0806, 0.6151, 0.9832], ["Y", "8g", 0.1731, 0.717, 0.4967], ["Ga", "8g", 0.0511, 0.2011, 0.7296]], "relaxed_in": "r²SCAN", "before_relaxation": {"source": "a calculated one from the Alexandria database", "space_group": "I-4", "cell": {"a": 12.165, "c": 6.14}, "sites": [["Y", "8g", 0.0364, 0.1347, 0.2275], ["Y", "8g", 0.0806, 0.6154, 0.9925], ["Y", "8g", 0.1702, 0.7174, 0.4962], ["Ga", "8g", 0.0507, 0.2021, 0.7321]]}}, "values": {"formation_energy_eV_per_atom": -0.344, "energy_above_hull_meV_per_atom": 65, "cohesive_energy_eV_per_atom": 4.14, "band_gap_eV": 0.0, "states_at_fermi_level_per_eV_per_atom": 0.92, "unenhanced_sommerfeld_coefficient_mJ_per_K2_per_mol_of_atoms": 2.17, "density_g_per_cm3": 4.86, "volume_Å3_per_atom": 28.76, "magnetic_order": "ferromagnetic", "kind_of_order_is_decided_in_this_method": false, "net_moment_μB_per_formula_unit": 2.08, "dimensions_of_bonding": 3, "is_polar": false, "nearest_neighbours_Å": {"Y–Ga": 3.05}, "neighbours": {"Y1": "4 Ga at 3.05 to 3.20 Å and 7 Y at 3.40 to 3.73 Å", "Y2": "2 Ga at 3.07 and 3.17 Å and 9 Y at 3.44 to 3.90 Å", "Y3": "3 Ga (1 at 3.05, 1 at 3.18 and 1 at 3.25 Å) and 10 Y at 3.44 to 3.90 Å", "Ga": "9 Y at 3.05 to 3.25 Å"}, "lowest_mixture_of_other_formulas": [{"formula": "Y3Ga2", "space_group": "I4/mcm", "share_of_atoms": 0.625, "formation_energy_eV_per_atom": -0.653, "structure_is_from": "the Materials Project"}, {"formula": "Y", "share_of_atoms": 0.375}], "energy_above_that_mixture_meV_per_atom": 65}, "notes_on_the_results": {"notes": ["Another structure of this formula, one from Alexandria in space group Immm, lies 13 meV per atom above the crystal.", "The magnetic order is undecided, since the lowest states are too close to rank with confidence."]}, "run_times": {"relaxation_and_ground_state": ["The learned potential PET-MAD, first guess at the structure, which DFT may not use (16 atoms): 15 s on 4 vCPUs (AMD EPYC).", "r²SCAN single point (16 atoms, 24 k-points, spin-polarised): 1.9 min on 4 vCPUs (Intel Xeon).", "r²SCAN single point, 20 runs: from 13 s (16 atoms, 160 k-points, light settings) to 3.9 min (16 atoms, 160 k-points, spin-polarised, light settings) on 16 vCPUs (Intel Xeon), summing to 35 min.", "r²SCAN relaxation, 4 runs (spin-polarised): from 60 s (16 atoms, 81 k-points, 5 steps) to 1.7 min (32 atoms, 54 k-points, 5 steps) on 16 vCPUs (Intel Xeon), summing to 5.9 min.", "r²SCAN single point with band energies (16 atoms, 192 k-points, bands at 101 k-points, spin-polarised): 2.7 min on 16 vCPUs (Intel Xeon).", "Together these used 12 vCPU-hours."]}}